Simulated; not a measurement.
{"formula": "Mn3Pd12Pt", "space_group": "P4/mmm", "property": "Bader charges", "method": {"name": "r²SCAN, with Bader's analysis of the density", "program": "our DFT code", "known_error": "In our tests on over 100 crystals, our DFT code's and VASP's mean charges of an element differed by 0.01 e in the median, and by about 0.3 e at most, in perchlorates, where our DFT code's match a calculation with all the electrons."}, "notes": ["Sites are numbered by element in the order of the structure's list, and are given only where an element's atoms differ by 0.05 e or more.", "A Bader charge is not an oxidation state: in a salt it's usually smaller, and in an alloy it also counts how the atoms share the space.", "Our own script averages the atoms' charges, and gives any maximum of the density on a bond between two like atoms of a non-metal or metalloid to those atoms.", "Electrons between the atoms, as in an electride, count as an atom's unless the density has a maximum there.", "The values leave out spin–orbit coupling.", "The remaining notes are on the crystal's structure and ground state.", "r²SCAN can give a metal moments that are too large, or that the real one lacks, and can choose the wrong order."], "values": {"mean_charges_e": {"Mn": 0.97, "Pd": -0.22, "Pt": -0.24}, "charges_of_unlike_sites_e": {"Pd1": -0.32, "Pd2": 0.04, "Pd3": -0.3, "Pd4": -0.32, "Pd5": -0.13}, "mean_basin_volumes_Å3": {"Mn": 10.8, "Pd": 15.7, "Pt": 17.1}}, "structure": {"cell": {"a": 3.896, "c": 15.709}, "sites": [["Mn", "1a", 0, 0, 0], ["Mn", "2g", 0, 0, 0.2488], ["Pd", "1c", 0.5, 0.5, 0], ["Pd", "1d", 0.5, 0.5, 0.5], ["Pd", "2h", 0.5, 0.5, 0.2487], ["Pd", "4i", 0, 0.5, 0.1245], ["Pd", "4i", 0, 0.5, 0.3728], ["Pt", "1b", 0, 0, 0.5]], "relaxed_in": "r²SCAN", "starting_structure": "a calculated one from the Alexandria database"}, "ground_state": {"method": "r²SCAN", "program": "our DFT code", "energy_above_hull_meV_per_atom": 21, "magnetic_order": "ferromagnetic"}, "run_times": {"this_property": ["Our DFT code, r²SCAN single point with Bader charges (16 atoms, 1,152 k-points, spin-polarised): 80 s on 16 vCPUs (AMD EPYC)."]}}